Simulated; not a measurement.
{"what": "Modifying a surface, as before an etch: added O, on bare Au(111)", "coverage": "6 O atoms in the cell, which is 6.9 per nm², or 1/2 for each (1×1) cell of the unreconstructed face", "series": "The coverage changes, through 1, 3, 4, 6, 9, 12, 18 and 24 in the cell.", "method": "Plane-wave PAW DFT in our DFT code, with a smooth cutoff centred on 570 eV, a shifted 4×4 mesh, a dipole correction, and Gaussian smearing of 0.2 eV, extrapolated to zero. Slabs and gases were relaxed in r²SCAN+rVV10. RPBE and rev-vdW-DF2 are single points on the r²SCAN+rVV10 structures and lattice, and of those only rev-vdW-DF2 has dispersion. The cell keeps the untreated lattice, so a modified layer can be strained. Energies have no zero-point, thermal or spin–orbit terms, and none is a barrier. Each slab's energy had a search for lower electronic states, spin-polarised ones included. Each gas is the lowest of a few shapes, in each functional's own lowest spin, which needn't be the measured ground state.", "starting_surface": "Au₆₀, over 87.4 Å². The slab was cut from the bulk crystal, with 5 atomic layers. The lowest 2 are held at the bulk's places. It lacks any reconstruction that needs a larger cell or another number of atoms, which the real clean face can have.", "search": "Basin hopping with short anneals, on the learned potentials PET-MAD-XS and PET-MAD-S (1.6), which have no spin, tried 8,630 structures, with the added atoms on the surface, in its bonds and beneath it. From the lowest, 200 more were tried on another learned potential. The lowest structures on like materials and at a lower coverage (repeated at other sites) were also tried here, first on a learned potential. The surface's own atoms could move, but none was added or lost. A structure didn't count if a molecule had come off, if two like added atoms had bonded, if one lay among the held atoms, or if it stood over 6 Å above the starting top. DFT calculated 20 of them and relaxed 9, with PET-MAD-S choosing the optimiser's steps. DFT ranked them without spin, apart from the few that had a search for lower states. The lowest in this cell needn't be the real surface's form, nor one that it can reach.", "known_errors": "This kind's check against measurements passed for structures, and missed for energies and levels. In r²SCAN+rVV10, 25 bond lengths of adatoms on metals, Si and Ge were off by a mean 1.3% (0.03 Å), and the commonest site was right in all 30 layers, though for I on Ni(100) the lowest structure was a rebuilt one, and not the measured overlayer. It overbound H, O, Cl and I on metals by a mean 12% of the bond to the free atom (0.41 eV in 14 cases, against a mark of 8%), and by 28% in the four with a halogen. On those 14, rev-vdW-DF2 erred by 12% and RPBE by 5%. They take the lowest calculated coverage, which can be below the measured one. In r²SCAN+rVV10, eight changes of a work function, ionisation energy or electron affinity were off by a mean 38% (0.51 eV, against a mark of 25%), and 11 of 12 measured signs were right. The largest error was 87% (2.6 eV), for O on diamond, where the search found a rebuilt layer that the real surface needn't have. Against nine measured enthalpies of reactions among main-group gases, the bare electronic energies were off by a mean 2% (0.16 eV) in r²SCAN+rVV10, 8% in RPBE, 5% in rev-vdW-DF2 and 2% in HSE06. Against four of tungsten's fluorides, which also lack spin–orbit coupling, r²SCAN+rVV10 overbound by a mean 7% (0.9 eV). Removal energies haven't been checked against measurements, and aren't etch rates. They can jump by several eV between coverages, with how well the hole heals. Of about 1,600 whose remaining atoms another calculation also reached, a fifth were over 10% lower with the rest in its lowest known form. RPBE's removal energies can be far below the others'. In one test each on Si, TiN and HfO₂, relaxing the slabs in RPBE at its own volume raised them by 1, 5 and 19% (up to 0.65 eV), which closed under a fifth of that difference. A second search, twice as hard and from another seed, ended over 0.05 eV a cell above or below the first in 3 of 78 plain overlayers, and in 33 of 76 rebuilt layers. Those 33 differed by a median 3% of the mean reaction energy (0.04 eV), and four by over 10%. On the same structures and one k-point, VASP differed from our DFT code by a mean 0.7% in both 173 reaction energies (0.01 eV) and 100 removal energies (0.03 eV). Lower structures can still have been missed. A rebuilt layer's shift of levels depends on the structure that its search ended in, which all the methods share. In 76 such layers a second search moved it by a mean 22% (0.24 eV) in r²SCAN+rVV10, and by up to 2 eV, with a change of sign. It moved 78 plain overlayers' shifts by a mean 4%, and seven of those by 0.05 to 0.5 eV.", "lowest_structure_in_r²SCAN+rVV10": "Back bonds broken in the cell: 10. Added atoms that lie beneath a neighbour: 0. Atoms other than H, N, O, S and halogens that lie over 1.2 Å from the starting places that they best match: 2 Au (up to 1.5 Å; 2 lifted by over 1.5 Å, and at most 1.5).", "reaction_energies_eV (negative is downhill)": [{"reaction": "1/2 O₂(g) → O(surface)", "mean_from_the_starting_surface": {"r²SCAN+rVV10": -0.19, "RPBE": 0.25, "rev-vdW-DF2": -0.17}, "methods_on_its_sign": "they disagree, though the two with dispersion agree", "mean_from_4_to_6_in_the_cell": {"r²SCAN+rVV10": -0.3, "RPBE": 0.01, "rev-vdW-DF2": -0.33}}, {"reaction": "O(g) → O(surface)", "mean_from_the_starting_surface": {"r²SCAN+rVV10": -3.03, "RPBE": -2.64, "rev-vdW-DF2": -3.25}, "methods_on_its_sign": "they agree"}, {"reaction": "H₂O(g) → O(surface) + H₂(g)", "mean_from_the_starting_surface": {"r²SCAN+rVV10": 2.29, "RPBE": 2.61, "rev-vdW-DF2": 2.26}, "methods_on_its_sign": "they agree"}], "taking_off_an_atom": {"about": "The energy to take one atom of the surface into the gas, alone or with ligands from within 5 Å. PET-MAD-S ranked up to 12 unlike atoms that have enough within that reach, mostly with only their own and the nearest others, and DFT relaxed what the easiest of those left behind. That had no further search, so each value is an upper bound on its reaction's energy in this cell. A lone atom was taken from a modified site. Bonds and moves are net changes, since a like atom can drop into the hole. Only these products were tried.", "from_this_surface": [{"leaves_as": "Au(g)", "its_unpaired_electrons_in_r²SCAN+rVV10": 1, "energy_eV": {"r²SCAN+rVV10": 4.38, "RPBE": 3.02, "rev-vdW-DF2": 3.92}, "methods_on_the_sign": "they agree", "bonds_cut": {"Au–Au": 9, "Au–O": 1}, "net_bonds_gained_by_the_rest": {"Au–O": 2}, "atoms_tried": 7, "largest_move_of_the_rest_Å": 1.56}, {"leaves_as": "AuO(g)", "its_unpaired_electrons_in_r²SCAN+rVV10": 1, "energy_eV": {"r²SCAN+rVV10": 4.73, "RPBE": 2.99, "rev-vdW-DF2": 4.27}, "methods_on_the_sign": "they agree", "bonds_cut": {"Au–Au": 8, "Au–O": 2}, "net_bonds_gained_by_the_rest": {"Au–O": 2, "Au–Au": -1}, "its_ligands": "It had 1 of its 1 ligand already.", "atoms_tried": 11, "largest_move_of_the_rest_Å": 2.01}], "from_the_starting_surface": [{"leaves_as": "Au(g)", "its_unpaired_electrons_in_r²SCAN+rVV10": 1, "energy_eV": {"r²SCAN+rVV10": 4.62, "RPBE": 3.02, "rev-vdW-DF2": 4.09}, "methods_on_the_sign": "they agree", "bonds_cut": {"Au–Au": 9}, "atoms_tried": 1, "largest_move_of_the_rest_Å": 0.1}]}, "the_modified_layer": {"about": "All in r²SCAN+rVV10, as means over each group. For the surface's own atoms, two numbers are the values before and after the modification. Bonds are judged by distance. A back bond joins two of the starting surface's atoms, other than H and terminal groups, and counts as broken once it's 25% longer or another atom has gone into it. ICOHP (more negative for a stronger covalent bond, and not a bond energy) and the bond order ICOBI come from our DFT code's own, still provisional projection, and compare only between bonds of the same elements. Bader's charges are left out where their basins are in doubt. Löwdin's depend on the projection, and show only trends.", "added_atoms": [{"atoms": "4 O, bonded to 3 Au", "height_over_those_Å": 0.7, "Bader_charge_e": -0.82, "Löwdin_charge_e": -0.83, "O–Au": {"length_Å": 2.064, "range_Å": [1.97, 2.17], "ICOHP_eV": -2.73, "ICOBI": 0.37}}, {"atoms": "2 O, bonded to 2 Au", "height_over_those_Å": 0.95, "Bader_charge_e": -0.75, "Löwdin_charge_e": -0.78, "O–Au": {"length_Å": 1.994, "range_Å": [1.95, 2.04], "ICOHP_eV": -3.39, "ICOBI": 0.48}}], "lowest_and_highest_added_atom_over_the_starting_top_Å": [1.24, 1.76], "mean_distance_to_the_nearest_like_added_atom_Å": {"O": 2.65}, "the_surface's_atoms": [{"atoms": "8 Au, bonded to 1 O of the added atoms", "rise_Å": -0.06, "Bader_charge_e": [-0.03, 0.25], "change_of_Löwdin_charge_e": 0.3, "back_bonds_an_atom": {"before": 9.0, "kept": 8.5, "broken": 0.5}, "kept_back_bonds": {"to": "Au", "length_Å": [2.907, 2.912], "ICOHP_eV": [-0.67, -0.64], "ICOBI": [0.106, 0.101]}}, {"atoms": "2 lifted Au, bonded to 4 O of the added atoms", "rise_Å": 1.51, "Bader_charge_e": [-0.03, 1.19], "change_of_Löwdin_charge_e": 1.19, "back_bonds_an_atom": {"before": 9.0, "kept": 4.0, "broken": 5.0}, "kept_back_bonds": {"to": "Au", "length_Å": [2.899, 3.194], "ICOHP_eV": [-0.74, -0.06], "ICOBI": [0.121, 0.02]}}], "broken_back_bonds_in_the_cell": 10}, "levels_eV": {"work_function_before_and_after": {"r²SCAN+rVV10": [5.27, 6.48], "RPBE": [4.99, 6.09], "rev-vdW-DF2": [5.44, 6.5]}, "its_change": {"r²SCAN+rVV10": 1.21, "RPBE": 1.1, "rev-vdW-DF2": 1.06}}, "other_structures": {"others_that_r²SCAN+rVV10_relaxed_to_within_0.01_to_0.2_eV_a_cell": 1}, "structure": {"about": "Relaxed in r²SCAN+rVV10, in Cartesian Å, and without its 36 deepest atoms.", "cell": [[10.044, 0.0, 0.0], [-5.022, 8.698, 0.0], [0.0, 0.0, 29.0]], "added": ["O 5.26 1.44 13.24", "O 0.11 7.25 13.13", "O 5.19 4.35 13.09", "O 7.88 1.42 12.95", "O -2.24 4.46 12.73", "O 2.75 7.09 12.72"], "others": ["Au 1.51 8.60 12.98", "Au 6.55 2.95 12.98", "Au -3.36 5.84 11.49", "Au 1.67 5.70 11.46", "Au 4.37 7.28 11.44", "Au -0.64 4.25 11.43", "Au -0.72 1.42 11.40", "Au 1.73 0.01 11.39", "Au 1.74 2.82 11.38", "Au 4.17 1.41 11.38", "Au -0.87 7.20 11.35", "Au 4.14 4.32 11.34", "Au 5.91 1.43 9.15", "Au 8.32 2.87 9.13", "Au 3.30 8.67 9.13", "Au 5.89 4.27 9.11", "Au 0.87 7.28 9.10", "Au 5.85 7.19 9.10", "Au -1.69 5.78 9.10", "Au 0.82 4.36 9.09", "Au 3.33 5.76 9.08", "Au 0.78 1.42 9.05", "Au -1.64 8.69 9.04", "Au 3.38 2.86 9.04"]}, "run_times": ["r²SCAN+rVV10 relaxation of the starting surface in our DFT code, with other functionals' single points (60 atoms): 2,122 s on 16 vCPUs (Intel Xeon).", "r²SCAN+rVV10 relaxations of a gas in our DFT code, with other functionals' single points, 6 runs (1 to 3 atoms): 29 to 971 s each on 8 vCPUs (AMD EPYC, Intel Xeon).", "relaxations with the treatment undone, on the learned potential PET-MAD-S (1.6): 39 s on 32 vCPUs (Intel Xeon).", "r²SCAN+rVV10 relaxations of the surfaces that products leave behind, in our DFT code, with other functionals' single points, 2 runs (59 to 65 atoms): 1,053 to 4,027 s each on 32 vCPUs (AMD EPYC, Intel Xeon).", "basin hopping on the learned potentials PET-MAD-XS and PET-MAD-S (1.6), 2 runs (66 atoms): 728 to 1,118 s each on 16 vCPUs (AMD EPYC, Intel Xeon).", "random changes to structures, with no calculation: 5 s on 4 vCPUs (AMD EPYC).", "relaxations with a learned potential, and not DFT, 3 runs (66 atoms): 1 to 19 s each on one shared H100.", "r²SCAN+rVV10 relaxations of a coverage's candidates in our DFT code, with other functionals' single points (66 atoms): 4,097 s on 32 vCPUs (AMD EPYC)."]}